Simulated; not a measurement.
{"formula": "Ni2RuIr", "space_group": "I-4m2", "property": "Bader charges", "method": {"name": "r²SCAN, with Bader's analysis of the density", "program": "our DFT code", "known_error": "In our tests on over 100 crystals, our DFT code's and VASP's mean charges of an element differed by 0.01 e in the median, and by about 0.3 e at most, in perchlorates, where our DFT code's match a calculation with all the electrons."}, "notes": ["A Bader charge is not an oxidation state: in a salt it's usually smaller, and in an alloy it also counts how the atoms share the space.", "Our own script averages the atoms' charges, and gives any maximum of the density on a bond between two like atoms of a non-metal or metalloid to those atoms.", "Electrons between the atoms, as in an electride, count as an atom's unless the density has a maximum there.", "The values leave out spin–orbit coupling."], "values": {"mean_charges_e": {"Ni": 0.14, "Ru": 0.14, "Ir": -0.42}, "mean_basin_volumes_Å3": {"Ni": 9.9, "Ru": 13.3, "Ir": 15.6}}, "structure": {"cell": {"a": 3.609, "c": 7.48}, "sites": [["Ni", "2a", 0, 0, 0], ["Ni", "2c", 0, 0.5, 0.25], ["Ru", "2b", 0, 0, 0.5], ["Ir", "2d", 0, 0.5, 0.75]], "relaxed_in": "r²SCAN", "starting_structure": "a calculated one from the Alexandria database"}, "ground_state": {"method": "r²SCAN", "program": "our DFT code", "energy_above_hull_meV_per_atom": 41, "magnetic_order": "none"}, "run_times": {"this_property": ["Our DFT code, r²SCAN single point with Bader charges (4 atoms, 4,500 k-points): 36 s on 4 vCPUs (AMD EPYC)."]}}